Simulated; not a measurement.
{"formula": "K5AtO6", "space_group": "C2/m", "property": "electric field gradients and quadrupole couplings", "method": {"name": "r²SCAN", "program": "dft", "known_error": "In our tests on 74 crystals, 83 quadrupole couplings of various elements lay typically 10% from the measured ones, and within 25% four times in five, though small ones can be far off."}, "notes": ["The gradients are for atoms at rest. Vzz is the tensor's principal value of largest size. A coupling is the size of eQVzz/h, for the isotope's tabulated quadrupole moment Q (Stone, IAEA, INDC(NDS)-0833, 2021). A site's number counts its element's sites in the structure's order.", "Spin–orbit coupling is left out, which can move the gradients at and beside At. In our tests it moved some heavy elements' by next to nothing, and Bi's in Bi₂Se₃ by over half.", "We haven't compared a gradient at At with measurement, so the known error doesn't cover it.", "The remaining notes are on the crystal's structure and ground state.", "Nearly all the compounds of At from which the hull is built are copies of like elements' compounds, so a missing competing phase is likelier than usual.", "Spin–orbit coupling, left out unless a result names it, is strong in At. In our r²SCAN tests it raised four astatides' formation energies by 0.2 eV per At atom, lowered KAtF₄'s by as much, and narrowed the astatides' gaps by up to 0.9 eV.", "The gap in r²SCAN is typically 20 to 30% too narrow, by our tests."], "values": {"sites": {"K1": {"Vzz_1e21_V_per_m2": -7.62, "asymmetry": 0.51, "Vzz_axis": "at 33° to its shortest bond (to O)", "isotope": "39K", "quadrupole_coupling_size_MHz": 11.1, "highest_NQR_line_MHz": 5.79}, "K2": {"Vzz_1e21_V_per_m2": -4.01, "asymmetry": 0.44, "Vzz_axis": "at 22° to its shortest bond (to O)", "isotope": "39K", "quadrupole_coupling_size_MHz": 5.84, "highest_NQR_line_MHz": 3.01}, "K3": {"Vzz_1e21_V_per_m2": 4.59, "asymmetry": 0.05, "Vzz_axis": "at 65° to its shortest bond (to O)", "isotope": "39K", "quadrupole_coupling_size_MHz": 6.7, "highest_NQR_line_MHz": 3.35}, "At": {"Vzz_1e21_V_per_m2": -2.97, "asymmetry": 0.31}, "O1": {"Vzz_1e21_V_per_m2": 15.9, "asymmetry": 0.04, "isotope": "17O", "quadrupole_coupling_size_MHz": 9.83, "highest_NQR_line_MHz": 2.95}, "O2": {"Vzz_1e21_V_per_m2": 15.5, "asymmetry": 0.03, "isotope": "17O", "quadrupole_coupling_size_MHz": 9.59, "highest_NQR_line_MHz": 2.88}}}, "structure": {"cell": {"a": 6.541, "b": 11.118, "c": 6.343, "beta": 110.95}, "sites": [["K", "2a", 0, 0, 0], ["K", "4g", 0, 0.3294, 0], ["K", "4h", 0, 0.1655, 0.5], ["At", "2d", 0, 0.5, 0.5], ["O", "4i", 0.3147, 0, 0.6946], ["O", "8j", 0.1938, 0.3713, 0.7001]], "relaxed_in": "r²SCAN", "starting_structure": "a guess, made by putting other elements into another crystal's structure, with its cell estimated from like compounds, by learned potentials and a fit to DFT's volumes"}, "ground_state": {"method": "r²SCAN", "program": "dft", "energy_above_hull_meV_per_atom": 0, "magnetic_order": "none"}, "run_times": {"this_property": ["r²SCAN single point with electric field gradients (12 atoms, 192 k-points): 27 s on 4 vCPUs (Intel Xeon)."]}}